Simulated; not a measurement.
{"formula": "ZrS2", "space_group": "P-3m1", "property": "point defect", "of": {"defect": "P on S's site"}, "method": {"name": "r²SCAN+rVV10 supercell at one k-point, searched from several starting structures in PBEsol, corrected for its size, and set against HSE06's band edges, with the energies of the states that are stable or nearly so from a larger supercell of 108 atoms", "program": "VASP 6.6.1, with our DFT code for the band edges and the permittivity, and pydefect 0.10.1 for the correction", "known_error": "Twenty-four acceptors' levels were 0.26 eV from measured ones on average, and mostly too deep; formation energies were 0.5 eV off for Schottky and Frenkel pairs, nearly all in halides, and a like calculation of neutral oxygen vacancies was 0.8 eV off; those tests had no larger supercell, with which 21 acceptors' error fell from 0.22 to 0.16 eV."}, "notes": ["Charges from +3 to −1 were calculated, in a supercell of 54 atoms whose images lie 11.0 Å apart. There, at one mean-value k-point, away from Γ, VASP relaxed 23 defect structures with PBEsol, and then, with r²SCAN+rVV10, the best at each charge that the defect held. A relaxation stops, often at its first step in the second functional, once it is predicted to gain under 4 meV more in the first or 8 meV in the second, and that gain is counted. One that runs out of steps may have up to 50 meV left. The size correction (after Kumagai and Oba) uses a static permittivity of 6 to 43 by axis.", "The remaining notes are on the crystal's structure and ground state.", "The gap in r²SCAN+rVV10 is typically 20 to 30% too narrow, by our tests."], "structure": {"cell": {"a": 3.674, "c": 5.862}, "sites": [["Zr", "1a", 0, 0, 0], ["S", "2d", "1/3", "2/3", 0.2461]], "relaxed_in": "r²SCAN+rVV10", "starting_structure": "a calculated one from the Materials Project"}, "values": {"host_band_gap_eV": 1.68, "stable_charges": [3, -1], "transition_levels": [{"charges": "+3/-1", "above_valence_band_eV": 0.76, "below_conduction_band_eV": 0.91}], "formation_energy_with_fermi_level_at_valence_band_top_eV": {"+3": -0.52, "+2": 1.1, "+1": 1.59, "0": 2.0, "-1": 2.53}, "formation_energy_with_fermi_level_in_mid_gap_eV": 1.69, "growth_for_these_energies": {"favours_the_defect": "most", "chemical_potentials_from_elements_at_0_K_eV": {"P": 0.0, "S": -0.87}, "in_equilibrium_with": ["solid ZrPS from Alexandria"]}, "capture_of_a_carrier": {"charge_before": 0, "captures": "electron", "zero_phonon_line_eV": 1.14, "relaxation_energy_eV": 0.46, "mean_phonon_energy_meV": 30, "huang_rhys_factor": 15.2, "classical_barrier_to_nonradiative_capture_eV": 0.25, "emission_peak_if_radiative_eV": 0.68, "emission_width_at_300_K_eV": 0.38}}, "ground_state": {"method": "r²SCAN+rVV10", "program": "our DFT code", "energy_above_hull_meV_per_atom": 0, "magnetic_order": "none"}, "notes_on_the_results": {"notes": ["Aligned by the mean electrostatic potential, HSE06's valence-band top lies 0.31 eV below r²SCAN+rVV10's, and its conduction-band bottom 0.20 eV above r²SCAN+rVV10's, whose gap is 1.17 eV with the supercell's settings. Unless it is said below, a deep level stays put while those edges move, so its depth changes by that edge's shift.", "With r²SCAN+rVV10, VASP also relaxed the states that are stable or nearly so in a larger supercell, of 108 atoms whose images lie 14.0 Å apart, and corrected them likewise. That changed their energies by +0.89 eV at +3, +0.38 eV at +2, +0.16 eV at +1, −0.05 eV at 0 and −0.08 eV at −1. The results include those changes, while the structures, the relaxation that follows a capture and any other state's energy are the first cell's. Counting from the valence-band top, the first cell alone gave (+3/−1) at 1.01 eV. A still larger cell might move (+3/−1) and the formation energy by up to as much again, either way.", "The level (+3/−1) takes more than one electron at once (negative U), and there the charge +2 lies 0.86 eV higher, +1 lies 0.58 eV higher and 0 lies 0.23 eV higher.", "At a charge of −1, it has 3 Zr at 2.54 Å, where S had 3 Zr at 2.57 Å. At a charge of +3, it has 2 S at 2.16 to 2.20 Å, where S had 3 Zr at 2.57 Å, and lies 2.1 Å off the site, and one Zr atom has moved 2.6 Å away from the defect's site.", "At a charge of +1 it or the atoms near it can rearrange, but the best such structure that was found misses being stable by 0.58 eV where it comes nearest: it has 1 S at 2.19 Å and 2 Zr at 2.71 Å, where S had 3 Zr at 2.57 Å, and lies 0.6 Å off the site, and one S atom has moved 1.0 Å towards the defect's site.", "At a charge of 0 the defect can capture an electron from the conduction-band bottom, which frees 1.14 eV. The atoms then move, by 2.1 amu^½ Å in mass-weighted distance, and give 0.46 eV to phonons, so the emission peaks at 0.68 eV. Of that relaxation, 0.18 eV is the correction for the cell's size, mostly for the ions' polarisation beyond it. The motion and its forces are only those within the cell. By the forces that set off that motion, the phonons' mean energy is 30 meV, and so the Huang–Rhys factor is 15. That makes the band 0.28 eV wide at half its height in the cold, and 0.38 eV at 300 K. The two states' parabolas cross 0.25 eV up, which is the classical barrier to capture without light. Any error in HSE06's gap passes into these energies. This capture is at the level (0/−1), 0.53 eV above the valence-band top and 1.14 eV below the conduction-band bottom. That isn't among the levels above, since the state at a charge of 0 misses being stable by 0.23 eV where it comes nearest. In that state, with one unpaired electron and 46% of the atoms' spin on one P, it has 3 Zr at 2.61 Å, where S had 3 Zr at 2.57 Å. Stiff modes rule the phonons' mean energy, so the Huang–Rhys factor is a lower bound. In our tests in GaN, this method's emission peaks were 0.15 to 0.9 eV too low.", "With the Fermi level less than 0.17 eV above the valence-band top its energy is below zero, so it would form until it had pushed the Fermi level back.", "At a charge of +3 it has moved so far that it is really an interstitial beside a vacancy. At a charge of +3 the larger supercell changed the energy by far more than is usual, so the two cells may have relaxed to different structures, and the energies and levels there are less sure. Only the nearest neighbours are listed, so longer bonds may be left out."]}, "run_times": {"this_property": ["Our DFT code, r²SCAN single point, 2 runs (3 atoms): 5 s (144 k-points) and 6 s (700 k-points) on 4 vCPUs (AMD EPYC).", "Our DFT code, r²SCAN single point with band energies, 3 runs (3 atoms): from 3 s (144 k-points, bands at 41 k-points) to 6 s (144 k-points, bands at 127 k-points) on 4 vCPUs (AMD EPYC), summing to 13 s.", "Our DFT code, HSE06 single point with band energies (3 atoms, 288 k-points, bands at 3 k-points): 21 s on 16 vCPUs (AMD EPYC).", "Our DFT code, r²SCAN DFPT Γ-point phonons, permittivity and Born charges with their ground state (3 atoms, 288 k-points, 288-point k-mesh for the density and further k-points of its own for the field's response): 17 s on 4 vCPUs (AMD EPYC).", "pydefect, finite-size charge corrections, 30 runs: 2 to 4 s each on 4 vCPUs, summing to 74 s.", "Its runs, timed or not, include those on the perfect crystal, and any on an element, but not those behind its hull of competing phases."]}}